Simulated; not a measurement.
{"material": "amorphous B₀.₆Si₀.₄O₁.₇ on monolayer MoS₂", "family": "amorphous insulators on monolayer channels", "design": {"channel": "MoS2", "host": "B", "guest": "Si", "share": 0.4, "nitrogen": 0}, "what": "one cell of amorphous B₀.₆Si₀.₄O₁.₇", "formula": "B28O80Si19", "method": "Quenched from the melt with the learned potential PET-MAD, which also gave the vibrations, and relaxed with its cell in r²SCAN (our DFT code). The gap with vibrations is from one snapshot, so its difference from the gap at rest is noisy. A gap is at Γ. It passes over one filled level for every 20 anions, and up to as many empty ones that are spread over fewer than ten atoms. The optical permittivity is from r²SCAN in VASP.", "check_against_measurements": {"summary": "This method failed its check, against 20 barriers for holes by photoemission on MoS₂ and WS₂ of one or more layers. A change of insulator was 1.31 eV off (root mean square), where 0.5 was allowed and predicting no change gives 1.28. The values were 1.0 eV off, and the worst, one each of TiO₂ and ZnO, 2.5 eV. Three changes of channel on silica were 0.95 eV off, against 0.57. Six conduction edges by internal photoemission were from 0.4 eV too low to 1.4 eV too high. These figures are from before hydrogen was tethered to the anions in the melt. The channel's gap, which the barrier for electrons subtracts, is unchecked, as are the density, the permittivity and the bonds.", "properties": {}}, "caveats": ["By our own rule, a cell is partly crystallised if its cations' strongest Bragg peak is over half a perfect crystal's. Glassy ones have 0.15 to 0.4 of it, and some lie between.", "The hybrid's gaps of these glasses can miss those of real films by about 2 eV either way. Silica's is 9.9 eV against a measured 8.9 (Afanas'ev and Stesmans, 2000)."], "quench_ps": 13.8, "partly_crystallised": false, "density_g_cm3": 1.902, "optical_permittivity_zz": 2.016, "gap_ev": {"r2scan": 6.381, "hse06": 7.489, "dielectric_dependent_pbe0": 10.787, "dielectric_dependent_pbe0_with_vibrations": 10.45}, "cations": {"B": {"anions_around": 2.964, "median_bond_angstrom": 1.369}, "Si": {"anions_around": 4.0, "median_bond_angstrom": 1.616}}, "largest_force_left_ev_angstrom": 0.045, "structure_from_learned_potential": {"lattice_angstrom": [[12.346, 0.0, 0.0], [0.0, 12.346, 0.0], [0.0, 0.0, 12.346]], "sites_fractional": [["B", 0.8455, 0.6976, 0.0636], ["O", 0.3885, 0.9443, 0.3779], ["O", 0.2298, 0.1621, 0.1054], ["Si", 0.1414, 0.7335, 0.7529], ["Si", 0.8522, 0.8967, 0.809], ["B", 0.9788, 0.5591, 0.3437], ["O", 0.6064, 0.1466, 0.5031], ["B", 0.6373, 0.9698, 0.0095], ["O", 0.6636, 0.4848, 0.1487], ["O", 0.6577, 0.9575, 0.3955], ["O", 0.2287, 0.828, 0.7341], ["O", 0.009, 0.8103, 0.3887], ["Si", 0.6264, 0.0851, 0.39], ["O", 0.5455, 0.3154, 0.1736], ["B", 0.0012, 0.7045, 0.3653], ["O", 0.7858, 0.7866, 0.0929], ["B", 0.3234, 0.2838, 0.4147], ["O", 0.9517, 0.3957, 0.9566], ["O", 0.3254, 0.7373, 0.382], ["O", 0.0918, 0.2579, 0.0096], ["O", 0.4462, 0.1093, 0.6044], ["B", 0.3103, 0.6396, 0.4311], ["O", 0.5146, 0.0845, 0.3221], ["O", 0.6151, 0.8776, 0.0674], ["O", 0.1816, 0.8943, 0.4186], ["O", 0.8827, 0.7222, 0.5789], ["O", 0.3792, 0.4114, 0.1579], ["O", 0.6118, 0.5349, 0.9488], ["Si", 0.4925, 0.2895, 0.7565], ["B", 0.3237, 0.8242, 0.6787], ["O", 0.1059, 0.4832, 0.5826], ["O", 0.8433, 0.1646, 0.976], ["Si", 0.8723, 0.2343, 0.5884], ["Si", 0.4867, 0.6698, 0.7259], ["Si", 0.7606, 0.7317, 0.5301], ["O", 0.8859, 0.0054, 0.8755], ["B", 0.9248, 0.0197, 0.5053], ["B", 0.4592, 0.5061, 0.3856], ["O", 0.9557, 0.7047, 0.043], ["O", 0.0258, 0.9769, 0.4862], ["B", 0.5945, 0.5888, 0.5314], ["O", 0.2652, 0.8685, 0.2225], ["O", 0.741, 0.293, 0.8819], ["B", 0.175, 0.3073, 0.2844], ["Si", 0.4423, 0.0008, 0.6753], ["B", 0.8222, 0.0586, 0.9506], ["O", 0.8073, 0.2427, 0.7043], ["O", 0.4499, 0.5913, 0.8227], ["B", 0.4351, 0.0106, 0.3011], ["O", 0.5459, 0.604, 0.6299], ["B", 0.7927, 0.3154, 0.7864], ["O", 0.2682, 0.3366, 0.0203], ["Si", 0.6705, 0.356, 0.1709], ["O", 0.4174, 0.4438, 0.9723], ["O", 0.7332, 0.2893, 0.0758], ["O", 0.8352, 0.4196, 0.7781], ["O", 0.4843, 0.4215, 0.3188], ["O", 0.5646, 0.762, 0.7787], ["O", 0.7973, 0.6013, 0.0373], ["B", 0.1996, 0.27, 0.085], ["O", 0.0432, 0.7527, 0.6684], ["B", 0.9422, 0.7874, 0.6453], ["O", 0.6174, 0.6909, 0.0976], ["O", 0.0964, 0.738, 0.8765], ["O", 0.307, 0.4588, 0.6482], ["B", 0.6734, 0.7865, 0.0876], ["B", 0.535, 0.1736, 0.5822], ["O", 0.8343, 0.9773, 0.4605], ["Si", 0.4616, 0.0899, 0.8983], ["B", 0.9916, 0.3504, 0.3399], ["O", 0.075, 0.6168, 0.3668], ["O", 0.5539, 0.0234, 0.9623], ["O", 0.3655, 0.1273, 0.9766], ["O", 0.0991, 0.3319, 0.3605], ["O", 0.8862, 0.7847, 0.8669], ["O", 0.9072, 0.647, 0.3358], ["O", 0.5158, 0.1971, 0.8468], ["O", 0.7412, 0.0059, 0.0033], ["O", 0.1908, 0.616, 0.7267], ["O", 0.5644, 0.9537, 0.674], ["O", 0.9798, 0.3097, 0.5938], ["O", 0.9517, 0.4542, 0.3336], ["O", 0.2748, 0.2674, 0.3227], ["O", 0.3575, 0.915, 0.6262], ["B", 0.2902, 0.351, 0.6749], ["O", 0.9041, 0.8847, 0.688], ["Si", 0.5037, 0.4916, 0.8885], ["Si", 0.9448, 0.4592, 0.8355], ["Si", 0.0789, 0.3727, 0.6485], ["O", 0.3639, 0.2957, 0.7343], ["O", 0.0462, 0.4084, 0.7723], ["O", 0.5423, 0.5447, 0.4465], ["Si", 0.9765, 0.7024, 0.9134], ["Si", 0.2159, 0.5484, 0.6169], ["O", 0.541, 0.402, 0.8011], ["O", 0.9528, 0.5851, 0.8579], ["O", 0.6918, 0.8024, 0.615], ["O", 0.7621, 0.8019, 0.4198], ["O", 0.3576, 0.549, 0.3875], ["O", 0.9148, 0.1122, 0.5668], ["O", 0.1557, 0.3218, 0.1797], ["O", 0.2703, 0.9816, 0.0641], ["O", 0.7956, 0.2791, 0.4912], ["B", 0.7695, 0.2491, 0.9796], ["B", 0.3549, 0.3947, 0.0497], ["O", 0.5588, 0.2601, 0.6466], ["O", 0.25, 0.6326, 0.5232], ["Si", 0.2894, 0.8591, 0.3526], ["O", 0.3717, 0.2977, 0.5], ["B", 0.3101, 0.9487, 0.1606], ["O", 0.4099, 0.0186, 0.8012], ["B", 0.2892, 0.0919, 0.047], ["B", 0.7534, 0.9119, 0.4246], ["Si", 0.6344, 0.8541, 0.7179], ["B", 0.0723, 0.8925, 0.4305], ["O", 0.3838, 0.7316, 0.675], ["O", 0.7319, 0.3475, 0.2862], ["O", 0.7292, 0.1473, 0.3347], ["O", 0.7016, 0.6167, 0.5158], ["O", 0.7219, 0.9006, 0.8026], ["B", 0.0231, 0.3249, 0.9843], ["O", 0.3992, 0.0067, 0.1967], ["Si", 0.7931, 0.2597, 0.3604], ["O", 0.9225, 0.2642, 0.3284], ["Si", 0.6691, 0.5764, 0.0577], ["B", 0.4673, 0.3836, 0.2166], ["O", 0.1896, 0.3035, 0.6588]]}, "structure_after_r2scan": {"lattice_angstrom": [[12.715, -0.194, 0.036], [-0.194, 12.065, -0.577], [0.036, -0.577, 12.074]], "sites_fractional": [["B", 0.8561, 0.7258, 0.0658], ["O", 0.4013, 0.9294, 0.3808], ["O", 0.2083, 0.1538, 0.0709], ["Si", 0.1273, 0.7394, 0.7265], ["Si", 0.851, 0.9008, 0.8088], ["B", 0.9774, 0.5647, 0.32], ["O", 0.6136, 0.1428, 0.5094], ["B", 0.6497, 0.9933, 0.0097], ["O", 0.6866, 0.5148, 0.1798], ["O", 0.6777, 0.949, 0.4047], ["O", 0.2217, 0.8241, 0.6967], ["O", 0.0436, 0.8168, 0.3715], ["Si", 0.6384, 0.0727, 0.3926], ["O", 0.5614, 0.337, 0.1557], ["B", 0.0176, 0.7103, 0.349], ["O", 0.8003, 0.8204, 0.094], ["B", 0.2945, 0.2678, 0.3951], ["O", 0.9607, 0.406, 0.9542], ["O", 0.2922, 0.7383, 0.3976], ["O", 0.1001, 0.2644, 0.9693], ["O", 0.4532, 0.0922, 0.6002], ["B", 0.3096, 0.6335, 0.4238], ["O", 0.533, 0.0588, 0.3192], ["O", 0.6332, 0.9035, 0.0705], ["O", 0.1945, 0.9292, 0.4234], ["O", 0.8619, 0.7049, 0.5732], ["O", 0.3809, 0.3772, 0.1702], ["O", 0.6152, 0.5418, 0.9819], ["Si", 0.4842, 0.2926, 0.7722], ["B", 0.3263, 0.8072, 0.6797], ["O", 0.1161, 0.4446, 0.5654], ["O", 0.8619, 0.1926, 0.9738], ["Si", 0.868, 0.2216, 0.5792], ["Si", 0.4808, 0.6759, 0.7611], ["Si", 0.7389, 0.7094, 0.5355], ["O", 0.8913, 0.0145, 0.8801], ["B", 0.9191, 0.0011, 0.4821], ["B", 0.4554, 0.5053, 0.3919], ["O", 0.9618, 0.734, 0.0376], ["O", 0.0268, 0.9947, 0.4743], ["B", 0.5735, 0.5729, 0.5628], ["O", 0.2667, 0.8587, 0.2248], ["O", 0.7434, 0.2968, 0.8821], ["B", 0.1551, 0.3047, 0.2626], ["Si", 0.4533, 0.9906, 0.677], ["B", 0.8327, 0.082, 0.9535], ["O", 0.8059, 0.2331, 0.6987], ["O", 0.4575, 0.6115, 0.869], ["B", 0.4406, 0.9999, 0.3065], ["O", 0.5498, 0.6009, 0.6721], ["B", 0.7943, 0.3135, 0.7844], ["O", 0.2753, 0.332, 0.0101], ["Si", 0.6821, 0.3804, 0.1798], ["O", 0.4203, 0.4585, 0.0047], ["O", 0.7528, 0.3196, 0.0812], ["O", 0.84, 0.4185, 0.7777], ["O", 0.4976, 0.423, 0.3229], ["O", 0.549, 0.7889, 0.7989], ["O", 0.8058, 0.6236, 0.0476], ["B", 0.195, 0.267, 0.0583], ["O", 0.0294, 0.7541, 0.6445], ["B", 0.9273, 0.7803, 0.633], ["O", 0.6388, 0.7215, 0.1236], ["O", 0.089, 0.7642, 0.8556], ["O", 0.297, 0.451, 0.6672], ["B", 0.6912, 0.8171, 0.0973], ["B", 0.5387, 0.1641, 0.5888], ["O", 0.8593, 0.913, 0.4366], ["Si", 0.4664, 0.0918, 0.9097], ["B", 0.9768, 0.3552, 0.3142], ["O", 0.0593, 0.6137, 0.3869], ["O", 0.5666, 0.0329, 0.9571], ["O", 0.3777, 0.1114, 0.0023], ["O", 0.0796, 0.3387, 0.3371], ["O", 0.8828, 0.7877, 0.8586], ["O", 0.9371, 0.6602, 0.2798], ["O", 0.5037, 0.2093, 0.8667], ["O", 0.7463, 0.0457, 0.0076], ["O", 0.1654, 0.6137, 0.7077], ["O", 0.5774, 0.9642, 0.6839], ["O", 0.9882, 0.2692, 0.592], ["O", 0.9405, 0.4594, 0.3006], ["O", 0.2405, 0.2509, 0.3041], ["O", 0.384, 0.884, 0.6266], ["B", 0.2845, 0.341, 0.6891], ["O", 0.8932, 0.8827, 0.681], ["Si", 0.5047, 0.5049, 0.9208], ["Si", 0.95, 0.4622, 0.8319], ["Si", 0.0834, 0.3469, 0.6435], ["O", 0.3611, 0.2906, 0.7412], ["O", 0.0456, 0.4065, 0.7635], ["O", 0.4949, 0.5303, 0.4958], ["Si", 0.9785, 0.7207, 0.9047], ["Si", 0.2133, 0.5282, 0.6107], ["O", 0.5301, 0.4131, 0.8196], ["O", 0.9603, 0.5926, 0.8535], ["O", 0.6803, 0.7877, 0.6291], ["O", 0.7323, 0.7684, 0.4216], ["O", 0.3748, 0.5666, 0.3582], ["O", 0.8716, 0.0913, 0.5351], ["O", 0.1468, 0.323, 0.1563], ["O", 0.2627, 0.972, 0.0725], ["O", 0.8057, 0.288, 0.4904], ["B", 0.7832, 0.271, 0.9812], ["B", 0.3584, 0.3865, 0.0597], ["O", 0.5534, 0.2562, 0.6616], ["O", 0.2625, 0.5965, 0.5149], ["Si", 0.289, 0.8607, 0.3582], ["O", 0.3503, 0.2837, 0.4774], ["B", 0.3038, 0.9457, 0.1687], ["O", 0.4137, 0.0174, 0.8039], ["B", 0.2837, 0.0808, 0.0462], ["B", 0.7565, 0.8801, 0.4206], ["Si", 0.6318, 0.8609, 0.7318], ["B", 0.0883, 0.9124, 0.4242], ["O", 0.3708, 0.7136, 0.7113], ["O", 0.7217, 0.3524, 0.3004], ["O", 0.7304, 0.1413, 0.3314], ["O", 0.6743, 0.5915, 0.5232], ["O", 0.7247, 0.9062, 0.8148], ["B", 0.0292, 0.3311, 0.9644], ["O", 0.3852, 0.0148, 0.2128], ["Si", 0.7889, 0.2621, 0.3567], ["O", 0.908, 0.2658, 0.3056], ["Si", 0.6839, 0.599, 0.0843], ["B", 0.478, 0.3802, 0.2158], ["O", 0.1895, 0.2833, 0.669]]}, "run_times": ["r²SCAN and HSE06 on the channel in our DFT code, 2 runs (3 to 12 atoms): 8 to 30 s each on 16 vCPUs (AMD EPYC, Intel Xeon).", "melt, quench and vibrations of the glass with PET-MAD, 6 runs (127 atoms): 986 to 2,256 s each on 4 vCPUs (AMD EPYC, Intel Xeon).", "r²SCAN relaxation of the glass in our DFT code, 6 runs (127 atoms): 187 to 671 s each on 16 vCPUs (AMD EPYC).", "levels of the glass in our DFT code, once with HSE06 and twice with dielectric-dependent PBE0, 6 runs (127 atoms): 265 to 367 s each on 16 vCPUs (AMD EPYC, Intel Xeon).", "melt and quench of the film with PET-MAD, 16 runs (147 atoms): 2,147 to 4,354 s each on 4 vCPUs (AMD EPYC).", "relaxation of the sheet on the film with PET-MAD and D3, 16 runs (183 atoms): 515 to 844 s each on 4 vCPUs (AMD EPYC).", "r²SCAN+rVV10 relaxation of the stack in our DFT code, 16 runs (183 atoms): 61 to 147 s each on 16 vCPUs (AMD EPYC, Intel Xeon)."]}